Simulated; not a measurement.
{"formula": "CeIr2B2", "space_group": "Fddd", "property": "relaxed structure and formation energy", "method": {"name": "r²SCAN", "program": "our DFT code", "known_error": "On alloys and other crystals with few anions or none in our tests, it missed measured formation enthalpies by 0.05 eV per atom and volumes by 1.5% on average."}, "notes": ["A learned potential took the relaxation's first steps, and DFT finished it. No distortion of lower symmetry was looked for, except any that an order of spins or orbitals brings, so the crystal may be unstable against one.", "The values with spin–orbit coupling rest on a further run, with no atom moved and the spins started along c. All the others leave it out. In our tests on six compounds, our DFT code and VASP differed by 0.01 eV per atom on average in the coupling's effect on the formation energy.", "The hull is built from a list of measured and predicted phases of these elements, in the same method. Most of those were relaxed by a learned potential and then loosely by DFT, which in a few left the potential's cell as it was.", "In our tests the cohesive energies of 22 transition metals missed by 0.4 eV per atom on average, and a compound carries its elements' errors in proportion.", "The states at the Fermi level are averaged over about 0.1 eV.", "The formation energy is relative to fcc Ce, fcc Ir and α-rhombohedral B.", "Our list of phases has no other structure of this formula, so none was compared.", "r²SCAN leaves the 4f electron of trivalent Ce at the Fermi level, which can make an insulator a metal. A partly filled 4f shell has several states in r²SCAN, and a calculation can end in one that is up to 0.1 eV per atom above the lowest.", "r²SCAN can give a metal moments that are too large, or that the real one lacks, and can choose the wrong order.", "The moment on Ce is the spin alone, without the orbital moment, which opposes the spin and is usually larger."], "caution": "Some of these results are doubtful; see the notes after them.", "values": {"formation_energy_eV_per_atom": -0.826, "energy_above_hull_meV_per_atom": 0, "cohesive_energy_eV_per_atom": 6.95, "band_gap_eV": 0.0, "states_at_fermi_level_per_eV_per_atom": 0.53, "unenhanced_sommerfeld_coefficient_mJ_per_K2_per_mol_of_atoms": 1.25, "density_g_per_cm3": 12.05, "volume_Å3_per_atom": 15.06, "magnetic_order": "ferromagnetic", "kind_of_order_is_decided_in_this_method": false, "net_moment_μB_per_formula_unit": 1.12, "formation_energy_with_spin_orbit_eV_per_atom": -0.816, "band_gap_with_spin_orbit_eV": 0.0, "states_at_fermi_level_with_spin_orbit_per_eV_per_atom": 0.58, "dimensions_of_bonding": 3, "is_polar": false, "nearest_neighbours_Å": {"Ir–B": 2.08, "Ce–B": 3.02}, "neighbours": {"Ce": "10 B (2 at 3.02, 4 at 3.13 and 4 at 3.45 Å), 8 Ir (4 at 3.07 and 4 at 3.32 Å) and 4 Ce at 3.85 Å", "Ir": "4 B (2 at 2.08 and 2 at 2.17 Å), 3 Ir (1 at 2.76 and 2 at 2.80 Å) and 4 Ce (2 at 3.07 and 2 at 3.32 Å)", "B": "4 Ir (2 at 2.08 and 2 at 2.17 Å) and 5 Ce (1 at 3.02, 2 at 3.13 and 2 at 3.45 Å)"}, "lowest_mixture_of_other_formulas": [{"formula": "Ce2Ir5B4", "space_group": "Fmmm", "share_of_atoms": 0.733, "formation_energy_eV_per_atom": -0.806, "structure_is_from": "Alexandria"}, {"formula": "CeIrB4", "space_group": "I4/mmm", "share_of_atoms": 0.2, "formation_energy_eV_per_atom": -0.717, "structure_is_by_analogy": true}, {"formula": "CeIr", "space_group": "Cmcm", "share_of_atoms": 0.067, "formation_energy_eV_per_atom": -0.864, "structure_is_by_analogy": true}], "energy_above_that_mixture_meV_per_atom": -35}, "measured": ["Measured at an unlisted temperature: a = 6.019 Å, b = 9.379 Å and c = 10.645 Å (Jung, Journal of the Less Common Metals, 1991; COD 1510949). The relaxed volume is 0.2% larger. In the measured cell, the relaxed fractional coordinates put every atom within 0.02 Å of its measured place.", "The measured magnetic order of its Ce atoms is ferromagnetic, down to 0.4 K, by susceptibility and specific heat, on a polycrystal (Prasad et al., arXiv:1207.5061, 2012).", "The measured Curie temperature of its Ce atoms is 5.1 K, by specific heat, on a polycrystal (Prasad et al., arXiv:1207.5061, 2012).", "The measured effective moment of the f ion is 2.5 μB, fitted from 50 to 300 K, from a modified Curie–Weiss fit, on a polycrystal (Prasad et al., arXiv:1207.5061, 2012).", "The measured Sommerfeld coefficient is 73 mJ/K² per mole of formula units, in the ferromagnetic state, from 0.4 to 4.5 K, from the specific heat, on a polycrystal (Prasad et al., arXiv:1207.5061, 2012).", "A real order can be non-collinear, or repeat over a longer distance than any of the few arrangements that are calculated.", "Measured: Sommerfeld coefficient 14.6 mJ/(K² mol of atoms) (in the ferromagnetic state, from 0.4 to 4.5 K, from the specific heat, on a polycrystal).", "Measured: volume 15.02 Å³/atom (diffraction)."], "structure": {"origin_choice": 2, "cell": {"a": 6.041, "b": 9.397, "c": 10.608}, "sites": [["Ce", "8a", 0.125, 0.125, 0.125], ["Ir", "16g", 0.125, 0.125, 0.4947], ["B", "16f", 0.125, 0.4466, 0.125]], "relaxed_in": "r²SCAN", "before_relaxation": {"source": "a measured one from the Crystallography Open Database", "space_group": "Fddd", "origin_choice": 2, "cell": {"a": 6.019, "b": 9.379, "c": 10.645}, "sites": [["Ce", "8a", 0.125, 0.125, 0.125], ["Ir", "16g", 0.125, 0.125, 0.4957], ["B", "16f", 0.125, 0.447, 0.125]]}}, "notes_on_the_results": {"notes": ["Another state ties with parallel spins, which are shown by convention.", "The relaxed crystal is itself among the listed phases, one from the Materials Project, and the Materials Project or the COD lists a sample in its space group.", "The magnetic order is undecided, since the lowest states are too close to rank with confidence."]}, "run_times": {"relaxation_and_ground_state": ["Our DFT code, r²SCAN single point, 4 runs (10 atoms): from 28 s (7×7×7 k-mesh, light settings) to 86 s (7×7×7 k-mesh, spin-polarised, light settings) on 4 vCPUs (AMD EPYC), summing to 3.9 min.", "Our DFT code, r²SCAN single point, 8 runs (spin-polarised): from 31 s (10 atoms, 360 k-points, light settings) to 3.5 min (20 atoms, 288 k-points) on 16 vCPUs, summing to 13 min.", "Our DFT code, r²SCAN relaxation (10 atoms, 256 k-points, spin-polarised, 9 steps): 1.9 min on 16 vCPUs (AMD EPYC).", "Our DFT code, r²SCAN single point with band energies (10 atoms, 576 k-points, bands at 258 k-points, spin-polarised): 96 s on 16 vCPUs (AMD EPYC).", "Our DFT code, r²SCAN single point with density of states (10 atoms, 135 k-points, 1,080-point k-mesh for the density of states, spin-polarised): 35 s on 16 vCPUs (AMD EPYC).", "Our DFT code, r²SCAN+SOC single point with density of states (10 atoms, 135 k-points, 1,080-point k-mesh for the density of states): 3.3 min on 16 vCPUs (AMD EPYC).", "Together these used 5.8 vCPU-hours."]}}